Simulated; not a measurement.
{"formula": "C16H13FO2S", "space_group": "P-1", "property": "effective masses", "method": {"name": "r²SCAN+rVV10 without spin–orbit coupling or phonons, as the bare bands' conductivity masses, averaged over each edge's carriers at 300 K", "program": "The DFT code and BoltzTraP2 26.3.1"}, "notes": ["A carrier's mass is the harmonic mean over directions.", "The distance to the next band is the least at one k-point, among the states within 0.1 eV of the edge.", "A density-of-states mass gives the effective density of states at 300 K, and can lie under the conductivity mass where a band isn't parabolic.", "Coordinates of k are in the reciprocal axes of the conventional cell.", "The remaining notes are on the crystal's structure and ground state.", "In a crystal of molecules, the gap in r²SCAN+rVV10 was typically 35 to 45% narrower than by G₀W₀ in our tests."], "structure": {"cell": {"a": 7.789, "b": 7.96, "c": 11.178, "alpha": 79.55, "beta": 83.98, "gamma": 68.35}, "sites": [["C", "2i", 0.0077, 0.2216, 0.0127], ["C", "2i", 0.022, 0.2026, 0.7891], ["C", "2i", 0.0448, 0.1888, 0.3333], ["C", "2i", 0.0415, 0.7275, 0.3276], ["C", "2i", 0.0636, 0.7069, 0.1129], ["C", "2i", 0.1946, 0.5655, 0.3493], ["C", "2i", 0.2168, 0.5447, 0.135], ["C", "2i", 0.252, 0.5657, 0.5737], ["C", "2i", 0.2613, 0.4908, 0.4705], ["C", "2i", 0.282, 0.4743, 0.2508], ["C", "2i", 0.3409, 0.4182, 0.6674], ["C", "2i", 0.3764, 0.4023, 0.7897], ["C", "2i", 0.4006, 0.2609, 0.6118], ["C", "2i", 0.4708, 0.9285, 0.208], ["C", "2i", 0.4708, 0.2279, 0.8472], ["C", "2i", 0.4934, 0.0869, 0.6704], ["H", "2i", 0.0183, 0.2974, 0.2551], ["H", "2i", 0.0333, 0.2028, 0.5975], ["H", "2i", 0.059, 0.3172, 0.043], ["H", "2i", 0.1014, 0.7944, 0.9213], ["H", "2i", 0.105, 0.0541, 0.3053], ["H", "2i", 0.1208, 0.0897, 0.0162], ["H", "2i", 0.1352, 0.2051, 0.3948], ["H", "2i", 0.1424, 0.0779, 0.8024], ["H", "2i", 0.2876, 0.4734, 0.0598], ["H", "2i", 0.3377, 0.5197, 0.836], ["H", "2i", 0.4037, 0.3511, 0.2661], ["H", "2i", 0.4001, 0.0601, 0.1549], ["H", "2i", 0.4687, 0.0318, 0.3747], ["O", "2i", 0.2871, 0.8202, 0.6786], ["O", "2i", 0.3509, 0.3047, 0.4931], ["S", "2i", 0.1714, 0.8, 0.5872], ["F", "2i", 0.4886, 0.7932, 0.0346]], "relaxed_in": "r²SCAN+rVV10", "starting_structure": "a measured one from the Crystallography Open Database"}, "values": {"electron_mass_mₑ": 13, "electron_masses_by_direction_mₑ": {"at 8° from a": 5.8, "at 11° from [1−1−1]": 36, "at 22° from the normal to the ac plane": 40}, "electron_density_of_states_mass_mₑ": 8.1, "effective_density_of_conduction_states_at_300_K_per_cm3": 5.8e+20, "conduction_bottom_at": "zone-boundary point k = (0.5, 0, 0)", "distance_to_the_next_conduction_band_eV": 0.11, "hole_mass_mₑ": 4.2, "hole_masses_by_direction_mₑ": {"at 13° from the normal to the bc plane": 2.1, "at 24° from [11−1]": 6.4, "at 11° from [011]": 13}, "hole_density_of_states_mass_mₑ": 4.9, "effective_density_of_valence_states_at_300_K_per_cm3": 2.7e+20, "valence_top_at": "zone-boundary point k = (0.5, 0.5, 0.5)", "distance_to_the_next_valence_band_eV": 0.11}, "ground_state": {"method": "r²SCAN+rVV10", "program": "dft", "energy_above_hull_meV_per_atom": 227, "magnetic_order": "none"}, "notes_on_the_results": {"notes": ["The remaining notes are on the crystal's structure and ground state.", "Its volume ends 5% smaller than in the measured structure from which it began. The calculation leaves out thermal and zero-point expansion."], "on_the_method": {"known_error": "We have no test on crystals of molecules or on bands as narrow as its electrons' and holes', whose masses depend strongly on the functional, and whose real carriers often hop as small polarons."}}, "run_times": {"this_property": ["r²SCAN+rVV10 single point with band energies, 4 runs (66 atoms, 18 k-points): from 36 s (bands at 293 k-points) to 88 s (bands at 320 k-points) on 16 vCPUs, summing to 3.4 min.", "BoltzTraP2, band interpolation and Boltzmann transport (66 atoms, 5 bands, 304 irreducible k-points): 3 s on 4 vCPUs (Intel Xeon).", "Together these used 55 vCPU-minutes."]}}